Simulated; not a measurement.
{"material": "amorphous InGaZnO₄", "defect": "Cd in place of Zn", "method": "These results are calculated by density functional theory, in the hybrid HSE06 unless a key names another functional. The film is modelled by 6 periodic cells, with no surface, which were chosen from 8 for a low energy and a wide gap. First the learned potential PET-MAD-S 1.6 quenched them from the melt at about 60 K/ps, with springs to keep hot anions from pairing. r²SCAN then aged each by keeping whichever of over 100 local disturbances lowered it, and r²SCAN+rVV10 relaxed it to zero stress. Plain r²SCAN then relaxed its atoms once more. Each site is a random Zn atom of a cell. The film only relaxes about the defect, and isn't melted or annealed with it, so an impurity that was there during growth may be bonded otherwise. Our plane-wave PAW DFT code relaxed each charge at fixed volume and spin, first in r²SCAN (500 eV) from distorted starts and from the neighbouring charges' structures, and then in HSE06 (450 eV) from the best of those, at the k-point (¼, ¼, ¼), with Γ too for the band edges. Spin–orbit coupling and zero-point motion are left out. Charged cells have Kumagai and Oba's correction, and vertical levels that of Gake et al., both in our own code, with the film's dielectric constants from perturbation theory in r²SCAN, at Γ in one to three of its cells.", "known_error": "In our tests, mostly on vacancies, H and main-group guests in oxides and nitrides, a site's thermodynamic level in HSE06 moved by 0.05 eV in VASP at the same structures (root mean square), by 0.2 in a cell four times as large, and by 0.2 with 60% more starts, which moved a mean of six sites by 0.1. Most hardly moved, and a few by 1 eV or more. Those starts moved HSE06's vertical levels by 0.4 eV, and formation energies in both HSE06 and r²SCAN by 0.2, apart from two sites in Si₃N₄. Where we compared them, HSE06's gaps of such cells lay from about 1.5 eV under measured ones (SiO₂ and AlN) to about 1 over (Nb₂O₅), so whether a level near an edge is in a real film's gap isn't settled.", "check_against_measurements": "In HSE06, eleven vertical levels in amorphous oxides were 0.9 eV from measured absorption, photoemission and detrapping energies (root mean square), which misses our bar of 0.6, though an absorption also has the attraction that these leave out. The error in a change was 1.2 eV, against 2.1 for predicting none. HSE06's thermodynamic levels in two silicate glasses failed against redox potentials in melts: under 80% of pairs were in order, and changes were worse than predicting none. A melt compensates each charge and these cells don't, and the errors follow the defect's charge, by about 1 eV for each unit.", "definitions": "A level is the Fermi level at which two relaxed charges are equal in energy, whatever barrier lies between them. A vertical level keeps the atoms of its first charge, and has no attraction between electron and hole. Each method's edges are its own highest filled and lowest empty levels of the same cell with nothing added. They can be tail states, and they and the film's own traps can lie on the miscoordinated atoms that a fast quench leaves. U is the level at which a charge gains an electron less that at which it loses one. It is given only at sites where every carrier is on or beside the defect, and the spin on the Cd changes in both steps with no bond between anions made or broken, so its mean needn't be the difference of the mean levels. A carrier counts as spread if under about half of it lies in a sphere of 15 atoms' volume. So small a cell can't hold a shallow, hydrogen-like state. A state with no unpaired electron is spin-restricted. Each method has its own state of each charge, which is the lowest that it found, except that one with a spread carrier has to be 0.7 eV lower to count, and one with a carrier trapped elsewhere 0.5 eV. Charges that weren't tried can be lower, as the film itself can trap further carriers. A bond is any contact within 0.45 Å of the covalent radii's sum that no third atom bridges at over 80°. Formation energies have the Fermi level at the method's own valence edge, and exchange atoms with hcp Cd and hcp Zn. They leave out what the glass itself gained, where undoing the defect shows a gain. If the Cd held all the change, its formal valence would be the charge plus 2. An atom's spin or share is that in its Voronoi cell.", "charges_tried": ["+1", "0", "−1"], "site": "1 of 6", "place_angstrom": [1.79, 2.4, -0.31], "bonds_of_the_Zn_that_was_there_in_r2scan": "O at 1.99, O at 2.01, O at 2.02, O at 2.08, O at 2.27 Å", "the_host_cells_atoms_by_number_of_bonds_in_r2scan": {"Ga": {"4": 6, "5": 8, "6": 1}, "In": {"5": 6, "6": 9}, "O": {"2": 1, "3": 20, "4": 38, "5": 1}, "Zn": {"4": 11, "5": 3, "6": 1}}, "structure_before_relaxing_made_from_the_r2scan_host": {"lattice_angstrom": [[10.942, -0.154, -0.306], [-0.154, 10.827, 0.158], [-0.302, 0.157, 10.75]], "positions_angstrom": {"Ga1": [3.92, 10.62, 8.98], "Ga2": [4.67, 2.75, 1.48], "Ga3": [8.18, 0.43, 5.32], "Ga4": [5.01, 9.77, 6.33], "Ga5": [0.41, 10.18, 9.8], "Ga6": [4.98, 7.7, 8.51], "Ga7": [7.88, 6.59, 10.1], "Ga8": [2.89, 10.76, 1.01], "Ga9": [5.82, 5.01, 3.67], "Ga10": [0.45, 5.38, 10.34], "Ga11": [8.26, 3.6, 6.56], "Ga12": [8.92, 6.56, 2.73], "Ga13": [6.26, 7.88, 3.9], "Ga14": [7.44, 6.81, 6.64], "Ga15": [8.37, 9.06, 1.46], "In16": [-0.2, 1.94, 5.29], "In17": [5.55, 2.37, 5.08], "In18": [5.66, 10.84, 2.97], "In19": [5.35, 5.43, 0.11], "In20": [1.69, 7.91, 7.05], "In21": [1.86, 0.28, 6.72], "In22": [2.35, 1.67, 3.27], "In23": [3.07, 6.03, 2.58], "In24": [0.12, 4.09, 2.6], "In25": [2.75, 7.51, -0.29], "In26": [2.45, 4.02, 5.53], "In27": [0.57, 8.9, 2.4], "In28": [7.82, 9.44, 8.82], "In29": [8.68, 3.73, 10.2], "In30": [10.15, 1.23, 0.97], "O31": [9.84, 9.07, 9.24], "O32": [10.08, 5.34, 3.38], "O33": [4.79, 6.64, 4.02], "O34": [7.09, 9.92, 10.76], "O35": [3.82, 6.34, 9.24], "O36": [3.52, 3.52, 7.54], "O37": [9.29, 3.31, 8.1], "O38": [1.39, 9.42, 11.23], "O39": [9.79, 8.13, 3.26], "O40": [4.58, 4.26, 5.17], "O41": [9.6, 5.67, 9.81], "O42": [1.33, 4.12, 9.21], "O43": [6.87, 3.57, 4.03], "O44": [8.33, 0.29, 7.45], "O45": [0.33, 1.56, 7.42], "O46": [2.93, 1.9, 1.26], "O47": [1.66, 6.07, 0.93], "O48": [4.3, 7.04, 1.15], "O49": [4.81, 9.42, 4.46], "O50": [6.53, 3.07, 7.01], "O51": [3.78, 11.0, 7.17], "O52": [2.11, 4.25, 3.4], "O53": [8.77, 2.26, 5.42], "O54": [2.21, -0.34, 2.62], "O55": [9.93, 10.03, 1.48], "O56": [2.04, 1.89, 5.3], "O57": [8.43, 5.36, 6.09], "O58": [6.29, 0.52, 5.81], "O59": [7.02, 4.96, 10.36], "O60": [2.82, 0.84, 9.75], "O61": [5.72, 6.28, 7.21], "O62": [6.14, 7.41, 10.08], "O63": [4.22, 3.69, 10.53], "O64": [6.76, 8.94, 2.45], "O65": [2.45, 5.96, 6.43], "O66": [1.06, 6.87, 9.0], "O67": [7.18, 8.17, 5.47], "O68": [4.83, 4.52, 2.15], "O69": [5.95, 9.24, 7.88], "O70": [6.26, 1.79, 1.43], "O71": [7.18, 6.3, 3.23], "O72": [4.48, 1.68, 3.42], "O73": [1.47, 9.47, 5.53], "O74": [0.13, 1.08, 10.25], "O75": [8.47, 7.42, 11.72], "O76": [7.66, 0.65, 3.5], "O77": [-0.36, 7.47, 6.56], "O78": [9.75, 10.63, 5.23], "O79": [3.97, 8.96, 9.68], "O80": [1.44, 9.65, 8.36], "O81": [11.18, 1.84, 2.84], "O82": [5.44, 1.08, 9.13], "O83": [4.58, 10.18, 1.33], "O84": [0.31, 4.06, 5.92], "O85": [2.0, 7.68, 3.3], "O86": [8.15, 7.33, 8.29], "O87": [9.11, 3.06, 1.6], "O88": [3.84, 8.24, 6.88], "O89": [8.72, 1.49, -0.64], "O90": [0.32, 3.55, 0.58], "Zn91": [0.23, 3.51, 7.78], "Zn92": [9.68, 1.3, 8.42], "Zn93": [5.19, 4.44, 7.19], "Zn94": [7.72, 2.47, 2.73], "Zn95": [6.65, 0.99, 10.67], "Zn96": [2.66, 5.19, 8.29], "Zn97": [6.65, 1.21, 7.69], "Zn98": [10.31, 8.85, 5.02], "Zn99": [5.57, 8.6, 0.63], "Zn100": [10.29, 5.62, 5.32], "Zn101": [4.0, 2.49, 9.1], "Zn102": [2.89, 9.17, 4.14], "Zn103": [4.2, 6.64, 5.83], "Zn104": [10.15, 7.34, 8.29], "Cd105": [1.79, 2.4, -0.31]}}, "gap_in_hse06_ev": 2.77, "gap_in_r2scan_ev": 1.57, "levels": [{"charges": "+1/0", "above_valence_edge_in_hse06_ev": 0.35, "below_conduction_edge_in_hse06_ev": 2.42, "notes_on_hse06": ["Here the spin changes on the atoms beside the Cd, and hardly on the Cd itself."]}, {"charges": "0/−1", "above_valence_edge_in_hse06_ev": null, "below_conduction_edge_in_hse06_ev": null, "notes_on_hse06": ["Here there is no value, as a carrier is spread over the cell at charge −1."]}], "vertical_levels": [{"from_charge": "+1", "to_charge": "0", "above_valence_edge_in_hse06_ev": 1.7, "below_conduction_edge_in_hse06_ev": 1.07}], "states_in_hse06": [{"charge": "+1", "unpaired_electrons": 1, "carriers": "on or beside the defect", "lowest_of_the_charges_tried_at_fermi_levels": "below 0.35 eV", "correction_included_in_hse06_ev": 0.24, "bonds_of_the_added_Cd": "O at 2.13, O at 2.17, O at 2.23, O at 2.27, O at 2.38, Zn at 2.80 Å", "atoms_with_most_spin": [{"atom": "O90", "spin": 0.53, "from_the_added_atom_angstrom": 2.4, "bonds": "In at 2.12, In at 2.33, Cd at 2.38, In at 2.43 Å"}, {"atom": "O87", "spin": 0.36, "from_the_added_atom_angstrom": 4.5, "bonds": "Zn at 1.97, In at 2.24, In at 2.28, In at 2.29 Å"}], "other_minima": [{"uncorrected_energy_over_this_in_hse06_ev": 0.18, "unpaired_electrons": 1, "carriers": "some trapped elsewhere in the film"}], "unpaired_electrons_tried_in_either_method": [1], "starts": {"HSE06": 3, "r²SCAN": 13}, "largest_force_ev_per_angstrom": 0.044, "relaxed_positions_of_atoms_that_moved_over_0.15_angstrom": {"Ga10": [0.33, 5.64, 10.25], "O42": [1.12, 4.34, 9.18], "O66": [0.96, 7.04, 9.05], "O90": [0.13, 3.45, 0.65], "Zn101": [4.19, 2.48, 9.07], "Zn104": [10.09, 7.52, 8.14], "Cd105": [1.98, 2.45, -0.46]}}, {"charge": "0", "unpaired_electrons": 0, "lowest_of_the_charges_tried_at_fermi_levels": "above 0.35 eV", "formation_energy_in_r2scan_ev": 0.73, "bonds_of_the_added_Cd": "O at 2.15, O at 2.20, O at 2.24, O at 2.29, O at 2.29, Zn at 2.84 Å", "unpaired_electrons_tried_in_either_method": [0], "starts": {"HSE06": 1, "r²SCAN": 6}, "largest_force_ev_per_angstrom": 0.017, "relaxed_positions_of_atoms_that_moved_over_0.15_angstrom": {"O42": [1.21, 4.35, 9.08], "O90": [0.25, 3.69, 0.55], "Zn101": [4.16, 2.51, 9.04], "Cd105": [1.93, 2.48, -0.43]}}, {"charge": "−1", "unpaired_electrons": 1, "carriers": "some spread over the cell", "bonds_of_the_added_Cd": "O at 2.15, O at 2.19, O at 2.24, O at 2.29, O at 2.30, Zn at 2.84 Å", "atoms_with_most_spin": [{"atom": "In27", "spin": 0.03, "from_the_added_atom_angstrom": 5.3, "bonds": "O at 2.08, O at 2.13, O at 2.17, O at 2.19, O at 2.24 Å"}], "unpaired_electrons_tried_in_either_method": [1], "starts": {"HSE06": 2, "r²SCAN": 11}, "largest_force_ev_per_angstrom": 0.016, "relaxed_positions_of_atoms_that_moved_over_0.15_angstrom": {"O42": [1.21, 4.35, 9.08], "O90": [0.24, 3.7, 0.54], "Zn101": [4.15, 2.5, 9.06], "Cd105": [1.91, 2.48, -0.43]}}]}